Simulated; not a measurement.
{"formula": "SrCu3Zr4O12", "space_group": "Im-3", "property": "dielectric response", "method": {"name": "r²SCAN finite displacements for the vibrations and the Born charges, by forces and Berry phases, and HSE06 perturbation theory for the electronic permittivity, at 0 K, in its magnetic order", "program": "dft", "known_error": "In our tests of this method on magnetic insulators in which HSE06 gave a value, most of them with a U, the electronic permittivity was typically 5% from the measured one (12 crystals, whose mean errors reached 10%), and the static one typically 7% (15, many measured at room temperature, whose mean errors reached 21%)."}, "notes": ["Perturbation theory here doesn't take r²SCAN with spin, so the electronic permittivity is HSE06's, on the same structure.", "The indices and the reflectance, at normal incidence, hold well below the gap and above the vibrations, and the polarisability is by Clausius and Mossotti's relation.", "Tensors have x along a and y in the plane of a and b, and a Born tensor is that of the atom at its site's listed position, with a row for each direction of the field.", "The listed frequencies are harmonic, at Γ and transverse, with each degenerate set given once. Stability away from Γ wasn't calculated.", "The remaining notes are on the crystal's structure and ground state.", "r²SCAN can choose the wrong magnetic order, or give one to a crystal that really has none."], "caution": "The crystal's structure or ground state is in some doubt; see the notes after the results.", "structure": {"cell": {"a": 7.802}, "sites": [["Sr", "2a", 0, 0, 0], ["Cu", "6b", 0, 0.5, 0.5], ["Zr", "8c", 0.25, 0.25, 0.25], ["O", "24g", 0, 0.1686, 0.3098]], "relaxed_in": "r²SCAN", "starting_structure": "a calculated one from the Alexandria database"}, "values": {"static_permittivity": 25.3, "electronic_permittivity": 4.6, "ionic_permittivity": 20.7, "refractive_index": 2.15, "principal_refractive_indices": [2.145, 2.145, 2.145], "birefringence": 0.0, "reflectance_below_the_gap": 0.133, "electronic_polarisability_Å3_per_formula_unit": 30.9, "static_permittivity_tensor": [[25.3, 0, 0], [0, 25.3, 0], [0, 0, 25.3]], "electronic_permittivity_tensor": [[4.6, 0, 0], [0, 4.6, 0], [0, 0, 4.6]], "born_charges_e": [{"site": "Sr", "mean": 2.48}, {"site": "Cu", "mean": 1.96, "tensor": [[2.66, 0, 0], [0, 1.04, 0], [0, 0, 2.18]]}, {"site": "Zr", "mean": 5.95, "tensor": [[5.95, -0.05, -0.07], [-0.07, 5.95, -0.05], [-0.05, -0.07, 5.95]]}, {"site": "O", "mean": -2.68, "tensor": [[-4.0, 0, 0], [0, -1.97, 0.36], [0, 0.52, -2.07]]}], "infrared_active_frequencies_cm-1": [103, 121, 153, 178, 243, 269, 311, 341, 426, 431, 500], "permittivity_that_each_adds": [0.85, 2.82, 0.85, 1.6, 6.99, 0.25, 0.23, 3.77, 0.0, 2.84, 0.44], "other_optical_frequencies_cm-1": [102, 154, 246, 301, 382, 417, 422, 443, 513, 525, 553, 703], "highest_polar_longitudinal_frequency_cm-1": 705}, "ground_state": {"method": "r²SCAN", "program": "dft", "energy_above_hull_meV_per_atom": 69, "magnetic_order": "antiferromagnetic"}, "notes_on_the_results": {"notes": ["Of the 20.7 that the ions add to the mean permittivity, 6.99 comes from the vibration at 243 cm⁻¹ (kinetic energy 69% O and 25% Zr), 3.77 from that at 341 cm⁻¹ (37% Zr, 32% O and 28% Cu) and 2.84 from that at 431 cm⁻¹ (86% O and 11% Zr). The lowest vibration that adds 0.1 or more is at 103 cm⁻¹ (49% Sr, 22% Cu and 19% Zr), and adds 0.85. The polar vibrations' mean frequency, weighted by what each adds and taken over inverse squares, is 197 cm⁻¹.", "The lowest optical vibration's kinetic energy is 96% Zr, and the highest one's 100% O.", "The structure's symmetry forbids piezoelectricity.", "For comparison, the crystal was relaxed again and calculated wholly in PBEsol, with a U of 7 eV on Cu. Its volume there is 0.9% smaller. Its gap on the k-mesh is then 1.82 eV. That gives a mean electronic permittivity of 5.76 and a static one of 27.7, with the lowest vibration at 97 cm⁻¹. That relaxation, and any run in PBEsol with phonons or Berry phases, count in this record's times, but not in its values.", "The remaining notes are on the crystal's structure and ground state.", "Without a U, the gap in r²SCAN of a compound with moments on an open d shell can be several times too narrow."]}, "run_times": {"this_property": ["r²SCAN finite-difference Γ-point phonons with their ground state (40 atoms, 32 k-points, spin-polarised): 8.0 min on 16 vCPUs (Intel Xeon).", "r²SCAN single point with Berry-phase polarisation, 9 runs (40 atoms, 4×4×4 k-mesh, spin-polarised): 31 s to 3.6 min each on 16 vCPUs (Intel Xeon), summing to 15 min.", "HSE06 single point (40 atoms, 3×3×3 k-mesh, spin-polarised): 58 s on 16 vCPUs (Intel Xeon).", "HSE06 DFPT permittivity and Born charges with their ground state (40 atoms, 3×3×3 k-mesh, further k-points of its own for the field's response, spin-polarised): 14 min on 32 vCPUs (Intel Xeon).", "PBEsol+U single point, 2 runs (40 atoms, 3×3×3 k-mesh, spin-polarised): 17 to 34 s each on 4 vCPUs (Intel Xeon).", "PBEsol+U single point (40 atoms, 5×5×5 k-mesh, spin-polarised): 49 s on 16 vCPUs (Intel Xeon).", "PBEsol+U search for the lowest filling of the orbitals (40 atoms, 2×2×2 k-mesh, spin-polarised, light settings): 70 s on 4 vCPUs (Intel Xeon).", "PBEsol+U relaxation (40 atoms, 3×3×3 k-mesh, spin-polarised, 5 steps): 29 s on 16 vCPUs (Intel Xeon).", "PBEsol+U single point with band energies, 2 runs (40 atoms, 5×5×5 k-mesh, spin-polarised): 38 s (bands at 24 k-points) and 48 s (bands at 29 k-points) on 16 vCPUs (Intel Xeon).", "PBEsol+U DFPT Γ-point phonons, permittivity and Born charges with their ground state (40 atoms, 32 k-points, further k-points of its own for the field's response, spin-polarised): 8.1 min on 16 vCPUs (Intel Xeon).", "Together these used 17 vCPU-hours."]}}